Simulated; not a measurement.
{"formula": "LiBi3O4I2", "space_group": "Amm2", "property": "refractive index and optical absorption", "method": {"name": "r²SCAN by independent particles, moved to HSE06's gap, without excitons, local fields, phonons or spin–orbit coupling", "program": "dft", "known_error": "In our tests on 54 crystals with direct gaps over 1.2 eV, it missed the refractive index measured below the gap by 3% on average, while Abbe numbers were about a quarter too high, and absorption near the edge was often only half the measured."}, "notes": ["If p, d or f levels of Bi and I form a band edge, spin–orbit coupling mixes them, which can shrink the spread between polarisations.", "The onsets share the error of HSE06's gap. In our tests on 56 compounds of Tl, Pb or Bi, HSE06 without spin–orbit coupling missed the measured gap by 0.5 eV on average, and was usually too wide.", "Coordinates of k are in the reciprocal axes of the conventional cell.", "The remaining notes are on the crystal's structure and ground state.", "With spin–orbit coupling a gap in r²SCAN is usually too narrow, so it needn't be nearer the real one than the gap without."], "caution": "Some of these results are doubtful; see the notes after them.", "values": {"refractive_index_at_long_wavelengths": 2.42, "electronic_permittivity": 5.88, "refractive_index_at_589_nm": 2.57, "refractive_index_at_589_nm_by_polarisation": {"along a": 2.61, "along b": 2.63, "along c": 2.47}, "birefringence_at_long_wavelengths": 0.125, "birefringence_at_589_nm": 0.159, "abbe_number": 12, "onset_of_direct_absorption_at_1_per_μm_eV": 3.19, "onset_above_band_gap_eV": 0.51, "onset_of_direct_absorption_at_10_per_μm_eV": 3.69, "direct_absorption_at_589_nm_per_μm": 0, "efficiency_of_an_ideal_solar_cell_0.5_μm_thick_by_direct_absorption_percent": 2.3}, "structure": {"cell": {"a": 5.593, "b": 5.601, "c": 13.442}, "sites": [["Li", "2a", 0, 0, 0], ["Bi", "2a", 0, 0, 0.3727], ["Bi", "2b", 0.5, 0, 0.5403], ["Bi", "2b", 0.5, 0, 0.8749], ["O", "8f", 0.2536, 0.2456, 0.456], ["I", "2a", 0, 0, 0.7148], ["I", "2b", 0.5, 0, 0.2056]], "relaxed_in": "r²SCAN", "starting_structure": "a calculated one from the Materials Project"}, "ground_state": {"method": "r²SCAN", "program": "dft", "energy_above_hull_meV_per_atom": 0, "magnetic_order": "none"}, "notes_on_the_results": {"notes": ["Every transition is moved up by 0.45 eV, which makes the least direct gap 3.17 eV, as in HSE06. The band gap in HSE06 is 2.68 eV, and without phonons nothing is absorbed between the two.", "The transition across r²SCAN's least direct gap, at the zone-boundary point k = (0, 0, 1), is allowed: its Kane energy 2|p|²/m is 2.08 eV, as a mean over polarisations (6.2 along a, 0.00 along b and 0.00 along c). Another strong transition lies only 0.05 eV higher, and isn't counted.", "Some polarisation reaches 1 per μm at 3.17 eV, and at 3.43 eV all of them do, a spread of 0.26 eV. By axis, it is first reached at 3.17 eV along a, 3.20 eV along b and 3.43 eV along c.", "Up to 10 eV, the mean ε₂, smoothed by 0.1 eV, has peaks of 11 at 5.7 eV and 5.0 at 8.3 eV.", "Sunlight (AM1.5G) offers 4.2 mA/cm² above the band gap of 2.68 eV, of which a film 500 nm thick on a mirror, with no reflection at its front, absorbs 1.1 by direct transitions. With only the radiative loss of a perfect absorber with that gap, a film's efficiency would be 2.3%. With so indirect a gap a real film also absorbs with a phonon's help, as silicon does, and could be far more efficient.", "Spin–orbit coupling, which is left out, narrows the least direct gap by 0.95 eV, and may move the onsets by as much. The Abbe number would be lower, with the edge so near to blue light. A solar cell's efficiency could be far from this one.", "The remaining notes are on the crystal's structure and ground state.", "The competing phase LiI in space group P6_3mc has its ions in tetrahedra, and isn't the usual form, which is rock salt.", "Without spin–orbit coupling, a wide gap in r²SCAN of an oxide of Bi is typically within about 10% of the measured edge of absorption."]}, "run_times": {"this_property": ["HSE06 single point with band energies (10 atoms, 48 k-points, bands at 1 k-point): 15 s on 16 vCPUs (AMD EPYC).", "r²SCAN single point with independent-particle optics (10 atoms, 96 k-points, 48-point k-mesh for the optics, 94 bands, k·p interpolation between the k-points): 52 s on 4 vCPUs (AMD EPYC).", "r²SCAN single point with independent-particle optics (10 atoms, 96 k-points, 1 k-point for the optics, 20 empty bands): 14 s on 4 vCPUs (AMD EPYC).", "Together these used 8.4 vCPU-minutes."]}}